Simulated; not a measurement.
{"formula": "KCdSb", "space_group": "P4/nmm", "property": "point defect", "of": {"defect": "interstitial Sb"}, "method": {"name": "HSE06 supercell at one k-point, with the atoms held where r²SCAN+rVV10 left them after a search in PBEsol, and corrected for its size", "program": "VASP 6.6.1, with our DFT code for the band gap and the permittivities, and pydefect 0.10.1 for the correction", "known_error": "This sort of defect wasn't checked systematically, but donors' levels deeper than 0.1 eV were 0.3 eV from measured ones on average, and anion vacancies' 0.5 eV; those tests had no host whose gap r²SCAN closes."}, "notes": ["A shallow level's depth isn't the hybrid's own, since the model takes its mass and permittivity from the study in r²SCAN.", "The remaining notes are on the crystal's structure and ground state.", "A real form can lie above another if it is made at high pressure or temperature. DFT can also misrank two forms, as r²SCAN puts rutile above anatase, and hcp Co above bcc."], "caution": "Some of these results are doubtful; see the notes after them.", "values": {"host_band_gap_eV": 0.37, "stable_charges": [1, 0], "transition_levels": [{"charges": "+1/0", "above_valence_band_eV": 0.36, "below_conduction_band_eV": 0.01, "kind": "shallow donor"}]}, "structure": {"origin_choice": 2, "cell": {"a": 4.786, "c": 8.218}, "sites": [["K", "2c", 0.25, 0.25, 0.3431], ["Cd", "2a", 0.75, 0.25, 0], ["Sb", "2c", 0.25, 0.25, 0.7877]], "relaxed_in": "r²SCAN+rVV10", "starting_structure": "a calculated one from the Materials Project"}, "ground_state": {"method": "r²SCAN+rVV10", "program": "our DFT code", "energy_above_hull_meV_per_atom": 6, "magnetic_order": "none"}, "notes_on_the_results": {"notes": ["Charges from +3 to −3 were calculated, in a supercell of 48 atoms whose images lie 12.6 Å apart. There, at one mean-value k-point, away from Γ, VASP relaxed 25 defect structures with PBEsol, and then, with r²SCAN+rVV10, the best at each charge that the defect held. A relaxation stops, often at its first step in the second functional, once it is predicted to gain under 4 meV more in the first or 8 meV in the second, and that gain is counted. One that runs out of steps may have up to 50 meV left. The size correction (after Kumagai and Oba) uses a static permittivity of 9.7 to 19.0 by axis, from our DFT code's perturbation theory with r²SCAN. That functional gives this crystal a direct gap of only 0.08 eV, so the permittivity is a rough one, from a coarse k-mesh that avoids the points of high symmetry.", "VASP then ran HSE06 on four of the defect's structures and on the perfect cell, with the atoms held. Those are the states that were stable in r²SCAN or might become so, and the hybrid hasn't tested any other charge. The valence-band top is the perfect cell's highest level, moved by r²SCAN's step from its k-point to the true top, and the gap of 0.4 eV is HSE06's by our DFT code. Spin–orbit coupling is left out, and may narrow that gap by up to a few tenths of an eV.", "As the Fermi level rises through the gap, the defect's charge goes from +1 to 0. (+1/0) is shallow: no deeper state of its electron was found, and a hydrogen-like model with a calculated band mass of 0.19 free-electron masses binds it by roughly 0.011 eV. No negative state was found to be stable in the gap (though the crossing (+1/−1) lies only 0.15 eV inside the conduction band).", "Counting from the valence-band top, the study from r²SCAN+rVV10's energies, in the same gap, has (+1/0) at 0.35 eV.", "At a charge of +1, it has 2 Sb at 2.85 Å, 1 Cd at 3.15 Å and 4 K at 3.19 to 3.33 Å, and 2 K atoms have moved 0.8 to 0.9 Å away from it.", "Only its likeliest places were calculated, so a lower one may have been missed. With so narrow a gap in r²SCAN the bands are far from parabolic, so the band mass is rough, and so is a shallow level's depth. Only the nearest neighbours are listed, so longer bonds may be left out.", "In r²SCAN+rVV10 the crystal's bands meet or nearly do, so its step to the valence-band top is rough.", "The remaining notes are on the crystal's structure and ground state.", "The crystal lies 6 meV per atom above another structure of this formula, one built by analogy with a form of NaCdSb, in space group Pnma.", "In r²SCAN+rVV10, a gap as narrow as this crystal's is often half the real one, or less."]}, "run_times": {"this_property": ["Our DFT code, r²SCAN single point, 2 runs (6 atoms): 9 s (75 k-points) and 17 s (486 k-points) on 4 vCPUs.", "Our DFT code, r²SCAN single point with band energies, 4 runs (6 atoms, 256 k-points): from 11 s (bands at 4 k-points) to 20 s (bands at 126 k-points) on 4 vCPUs (AMD EPYC), summing to 58 s.", "Our DFT code, HSE06 single point with band energies, 6 runs (6 atoms, 72 k-points): from 50 s (bands at 3 k-points) to 77 s (bands at 6 k-points) on 16 vCPUs (AMD EPYC), summing to 6.1 min.", "Our DFT code, r²SCAN single point with band energies (6 atoms, 108 k-points, bands at 4 k-points): 6 s on 4 vCPUs (AMD EPYC).", "Our DFT code, r²SCAN DFPT permittivity and Born charges with their ground state (6 atoms, 75 k-points): 4.0 min on 4 vCPUs (AMD EPYC).", "Our DFT code, r²SCAN DFPT Γ-point phonons with their ground state (6 atoms, 75 k-points): 8.1 min on 4 vCPUs (AMD EPYC).", "pydefect, finite-size charge corrections, 38 runs: 2 to 3 s each on 4 vCPUs, summing to 78 s.", "Its runs, timed or not, include those on the perfect crystal, and the semilocal search for the defect's structures."]}}